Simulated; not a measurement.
{"formula": "Zn3MoN4", "space_group": "Pmn2_1", "property": "barrier to an ion's migration", "of": {"ion": "Zn", "charge": 2, "mechanism": "vacancy", "path": "the easiest"}, "method": {"name": "HSE06 in a supercell, on paths from nudged elastic bands in the learned potential PET-MAD", "program": "The DFT code, with UPET 0.3.1 and ASE 3.30 for the paths", "known_error": "In our tests on 21 barriers of charged defects in insulators, nearly all of them vacancies, HSE06 missed the measured one by 0.16 eV on average and was too low in 17, where r²SCAN missed by 0.13 eV."}, "notes": ["The barrier is the least energy, above the lowest form of one isolated vacancy, at which the hops that were found join into an endless path. The energy to make the vacancy, its binding to other defects, and zero-point motion are left out.", "The supercell has 64 atoms and repeats every 10.1 Å, with the crystal's lattice held. The vacancy is made by removing Zn²⁺, against a uniform background charge, so no polaron goes with it. The lattice is r²SCAN's, and HSE06's own could give another barrier. The potential has no notion of charge, so its own energies may be those of another charge.", "The potential's own figures and the size corrections come from structures that the learned potential PET-MAD relaxed and DFT didn't. The potential was trained on r²SCAN, and has no notion of charge.", "Each energy has its own size correction, for the strain between the defect and its periodic copies, which the potential finds in a cell of 256 atoms. By a sum over point charges, the charge's interaction with its copies makes the barrier too high by about 0.8 eV divided by the static permittivity, which wasn't calculated.", "HSE06 samples the supercell's whole zone with one special k-point.", "An element's sites are numbered in the order in which the structure lists them.", "The search follows a limited number of forms and hops, and can miss a lower path.", "Fixed settings of the search for hops, unless a run says otherwise: BFGS relaxes the defect's forms to 0.015 eV/Å or for 150 steps, whichever comes first. Each hop is first relaxed halfway along, in up to 5 of the roomiest ways past the atoms in between. Only hops that may bear on a barrier, and a few more, get a band, by one of those ways. Another way gets one only if its middle lies below that band's top, so a lower way can be missed. A band starts with 5 to 9 images between its ends, and has springs of 1 eV/Å² and the improved tangent. FIRE moves it to 0.3 eV/Å or for 25 steps, and then, with its top image climbing and looser limits for the others, to 0.04 eV/Å or for 80 steps. A band that passes a resting place is split there. A top image that hasn't settled is then moved on its own, by BFGS. A hop is given up if its ends relax to other places, if over 0.12 eV/Å is left on its top image, or if an atom jumps over 2.2 Å between images. In a larger cell BFGS relaxes each form and saddle to 0.01 eV/Å or for 110 steps, with a saddle kept from moving along its unstable mode, or along its band if none is found. It counts as lost there if its fastest atom's distance to one of its 4 nearest neighbours changes by over 0.3 Å. Any band still running 120 minutes into the search is stopped, and so is any relaxation at 180 minutes.", "Fixed settings of the denser bands in PET-MAD: up to 12 hops that still have no saddle, and may decide the easiest path or the barrier that was asked for, get such bands from two starts, and keep the lower. Those have 7 to 35 images between their ends, whatever number the run has set, and springs of 5 eV/Å². FIRE moves them whole for up to 250 steps, and only then do their top images climb, by BFGS. They are given up 220 minutes into the search, and in this potential the search's other two limits on time are 180 minutes longer than usual.", "Fixed settings of DFT's correction of a hop: it takes up to 10 quasi-Newton steps, which start from the potential's force constants and move no atom over 0.2 Å. They end once the next is predicted to change the energy by under 0.02 eV, or 0.06 after the last that is allowed, and that change is added. A saddle whose first forces reach 0.15 eV/Å (rms) is also tested by a step off it, if any step is left. HSE06 takes its own such steps after the semilocal functional's, from that one's geometry and force constants wherever it has settled the cell.", "The remaining notes are on the crystal's structure and ground state.", "The gap in r²SCAN is typically 20 to 30% too narrow, by our tests."], "values": {"barrier_eV": 1.25, "path_crosses_the_crystal": "along c", "hops_calculated_in_DFT": [{"between": "Zn1 and Zn2", "length_Å": 3.24, "saddle_above_the_lowest_form_eV": 1.16}, {"between": "Zn1 and Zn2", "length_Å": 3.23, "saddle_above_the_lowest_form_eV": 1.25}, {"between": "Zn1 and Zn2", "length_Å": 3.25, "direction": "along ⟨120⟩", "saddle_above_the_lowest_form_eV": 1.27}, {"between": "Zn2 and Zn2", "length_Å": 3.25, "saddle_above_the_lowest_form_eV": 1.32}, {"between": "Zn1 and Zn2", "length_Å": 3.26, "direction": "along ⟨120⟩", "saddle_above_the_lowest_form_eV": 1.36}, {"between": "Zn2 and Zn2", "length_Å": 3.27, "direction": "along a", "saddle_above_the_lowest_form_eV": 1.41}], "energy_above_the_lowest_form_eV": {"Zn1": 0.0, "Zn2": 0.13}, "neighbours_of_the_moving_ion": {"at_the_limiting_saddle": "2 N at 1.82 to 1.88 Å, 1 more N at 2.62 Å and 1 Zn at 2.66 Å", "nearest_other_atom_there": "N at 2.72 Å", "nearest_N_there_had_they_not_moved": "1.57 to 1.82 Å", "nearest_N_when_it_is_on_its_lattice_site": "4 at 2.03 Å"}, "size_correction_in_the_barrier_eV": -0.03, "by_the_learned_potential_alone": {"barrier_eV": 1.12, "energies_along_the_limiting_hop_without_size_correction_eV": [0.0, 0.43, 0.96, 1.15, 0.73, 0.38, 0.07], "limiting_hop_bows_by_Å": 0.4}}, "structure": {"cell": {"a": 6.499, "b": 5.622, "c": 5.297}, "sites": [["Zn", "2a", 0, 0.1669, 0], ["Zn", "4b", 0.2486, 0.3323, 0.4989], ["Mo", "2a", 0, 0.8299, 0.5001], ["N", "2a", 0, 0.1429, 0.6163], ["N", "2a", 0, 0.8289, 0.1505], ["N", "4b", 0.2368, 0.6735, 0.6158]], "relaxed_in": "r²SCAN", "starting_structure": "a calculated one from the Materials Project"}, "ground_state": {"method": "r²SCAN", "program": "dft", "energy_above_hull_meV_per_atom": 0, "magnetic_order": "none"}, "notes_on_the_results": {"notes": ["As the potential relaxes it, without DFT, the vacancy is lowest at Zn1. It is 0.09 eV higher at Zn2.", "For comparison, r²SCAN by the DFT code puts the limiting saddle 1.22 eV above the same form of the vacancy, with the same correction for the cell's size, where HSE06 has 1.25.", "On the vacancy as r²SCAN had relaxed it, HSE06 found forces of 0.48 eV/Å (rms), and took 1 step, which moved atoms by up to 0.03 Å. On the saddle as r²SCAN had relaxed it, HSE06 found forces of 0.48 eV/Å (rms), and took 1 step, which moved atoms by up to 0.03 Å.", "Of 11 candidate hops, the potential has a finished band for 7. With no correction for the cell's size, it has the limiting hop's top at 1.15 eV. The lowest hop that this calculation left to the potential is one from Zn2 to Zn2, of 3.23 Å along a, with its top at 1.54 eV. Those with no finished band include one from Zn2 to Zn2, of 4.60 Å, whose roughly relaxed middle lies at 3.09 eV.", "HSE06's barrier was sought only for the easiest path. In the semilocal functional, the easiest path takes 1.22 eV, and joining hops into one network in all three directions takes 1.32 eV, by a calculation that rests partly on structures which only the potential relaxed.", "In the supercell the potential has 1.15 eV for the saddle that limits its own easiest path, and on the same structures, with no atom moved, a second potential, PET-OMat, has 1.12 eV."]}, "run_times": {"this_property": ["HSE06 single point, 23 runs: from 15 s (16 atoms, 36 k-points) to 34 s (63 atoms, 1 k-point, charged cell) on 16 vCPUs (AMD EPYC), summing to 11 min.", "r²SCAN single point, 17 runs: from 11 s (16 atoms, 36 k-points) to 18 s (63 atoms, 1 k-point, charged cell) on 4 vCPUs (AMD EPYC), summing to 4.3 min.", "The learned potential PET-MAD, relaxations and nudged elastic bands for a vacancy's hops, then single points of the smaller cell in PET-OMat (63 atoms, at least 7 paths, minima and saddles relaxed again with 255 atoms): 4.5 min on 16 vCPUs (AMD EPYC).", "The learned potential PET-MAD, finite-difference Hessian to precondition DFT's steps, 8 runs (63 atoms): 33 to 65 s each on 4 vCPUs (AMD EPYC), summing to 6.9 min.", "Together these used 4.9 vCPU-hours."]}}